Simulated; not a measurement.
{"formula": "Cs2NaEuF6", "space_group": "Fm-3m", "property": "magnetic ground state among collinear orders", "method": {"name": "r²SCAN", "program": "dft", "known_error": "On compounds whose moments are Eu's in our tests, it told rightly whether a magnet has a net moment or is an antiferromagnet in 40 of 65, gave a net moment to 25 of the 51 antiferromagnets, and gave moments to all 6 that have no magnetic order. Its competing phases and elements may have used any of our builds. Put on one zero, their energies agreed within 0.13 meV per atom in nine of ten, but about one magnetic run in fifty ended in another state."}, "notes": ["The moments are spins alone, and a site's is that within a sphere whose radius is about 0.4 of its atom's shortest bond.", "r²SCAN puts Eu's filled 4f levels too high, which narrows the gap of a compound of divalent Eu or closes it, and its volume can be 5% too small. It also binds trivalent Eu too weakly, by about 0.6 eV for each Eu atom beyond its usual error, in our test against measurement.", "Beside the open 4f shell of trivalent Ce, Eu or Yb, the gap in r²SCAN usually opens at the 4f levels, and was 4 to 8 times too narrow in our tests on five oxides."], "caution": "Some of these results are doubtful; see the notes after them.", "structure": {"cell": {"a": 9.102}, "sites": [["Cs", "8c", 0.25, 0.25, 0.25], ["Na", "4a", 0, 0, 0], ["Eu", "4b", 0.5, 0.5, 0.5], ["F", "24e", 0.2552, 0, 0]], "relaxed_in": "r²SCAN", "starting_structure": "a calculated one from the Alexandria database"}, "values": {"magnetic_order": "ferromagnetic", "kind_of_order_is_decided_in_this_method": false, "net_moment_μB_per_formula_unit": 6.0, "magnetisation_T": 0.37, "site_moments_μB": {"Eu": 5.87}, "list_of_orders_from_another_structure_or_filling": [{"order": "parallel spins", "energy_meV_per_magnetic_atom": 0}, {"order": "spins opposed in 1/3 of the Eu–Eu pairs at 6.42 Å", "energy_meV_per_magnetic_atom": 0.0}, {"order": "spins opposed in 2/3 of the Eu–Eu pairs at 6.42 Å", "energy_meV_per_magnetic_atom": 0.0}, {"order": "spins opposed in all of the Eu–Eu pairs at 6.42 Å", "energy_meV_per_magnetic_atom": 0.1}]}, "ground_state": {"method": "r²SCAN", "program": "dft", "energy_above_hull_meV_per_atom": 0}, "notes_on_the_results": {"notes": ["By their coarse meshes of k-points, the list's energies can be several meV off.", "The runs in the list of orders had another structure, spin state or filling of the orbitals than the ground state, so their energies don't measure the coupling of its spins.", "The lowest orders that were compared lie within 1 meV per magnetic atom of each other, so in this method the crystal would order only below about 10 K, if at all, unless other pairs of spins couple more strongly.", "Its Eu has a moment of about 6 μB, which marks it as trivalent, or nearly so. The real trivalent ion has no moment in its ground state, since its orbital moment, which is left out here, cancels its spin. r²SCAN also puts its one empty majority-spin 4f level at or just above the Fermi level, which closes any real gap or makes it far too narrow.", "The magnetic order is undecided, since the lowest states are too close to rank with confidence. One of them has opposed spins and no net moment, and the values are for another.", "This is the lowest state found from 11 collinear starts. The list's distances and energies, per Eu, are from rougher runs with fewer k-points, on one structure close to the final one. With the two compared states relaxed and with the full k-points, the best other state lies within 0.1 meV per Eu of it.", "Parallel spins gain 401 meV per Eu on leaving the crystal's symmetry, under which the electrons share a degenerate level's orbitals equally. That comes from filling some of those orbitals rather than others, together with the distortion, and mostly from the filling if the atoms hardly move.", "Spin–orbit coupling, which the search of orders leaves out, splits an f shell's levels by itself, so the real crystal may gain nothing by distorting.", "A distortion to a lower symmetry strains the crystal by up to 0.5% and shifts atoms by up to 0.02 Å, which is averaged out in the structure that is given."]}}